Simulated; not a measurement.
{"formula": "La3ONSe2", "space_group": "C2/m", "property": "refractive index and optical absorption", "method": {"name": "r²SCAN by independent particles, moved to HSE06's gap, without excitons, local fields, phonons or spin–orbit coupling", "program": "dft", "known_error": "In our tests on 54 crystals with direct gaps over 1.2 eV, it missed the refractive index measured below the gap by 3% on average, while Abbe numbers were about a quarter too high, and absorption near the edge was often only half the measured."}, "notes": ["r²SCAN misplaces the f levels of La, so the transitions from or to them are unreliable.", "The onsets share the error of HSE06's gap. In our tests on 150 semiconductors to which it gave 1 to 4 eV, HSE06 missed the measured gap by 0.3 eV on average, and was up to about 1 eV too narrow in ionic ones.", "Coordinates of k are in the reciprocal axes of the conventional cell.", "The remaining notes are on the crystal's structure and ground state.", "The gap in r²SCAN is typically 20 to 30% too narrow, by our tests."], "values": {"refractive_index_at_long_wavelengths": 2.42, "electronic_permittivity": 5.87, "refractive_index_at_589_nm": 2.57, "refractive_index_at_589_nm_by_polarisation": {"at 15° from c": 2.54, "along b": 2.57, "at 20° from a": 2.6}, "birefringence_at_long_wavelengths": 0.056, "birefringence_at_589_nm": 0.054, "abbe_number": 12, "onset_of_direct_absorption_at_1_per_μm_eV": 3.01, "onset_above_band_gap_eV": 0.32, "onset_of_direct_absorption_at_10_per_μm_eV": 3.48, "direct_absorption_at_589_nm_per_μm": 0, "efficiency_of_an_ideal_solar_cell_0.5_μm_thick_by_direct_absorption_percent": 4.0}, "structure": {"cell": {"a": 16.218, "b": 4.165, "c": 10.097, "beta": 94.52}, "sites": [["La", "4i", 0.0327, 0, 0.2713], ["La", "4i", 0.2044, 0, 0.6738], ["La", "4i", 0.388, 0, 0.047], ["O", "4i", 0.4721, 0, 0.8539], ["N", "4i", 0.1047, 0, 0.8165], ["Se", "4i", 0.206, 0, 0.1553], ["Se", "4i", 0.3784, 0, 0.5126]], "relaxed_in": "r²SCAN", "starting_structure": "a calculated one, made by putting other elements into a structure from the Materials Project or the Crystallography Open Database and relaxing it with the learned potential PET-OMat"}, "ground_state": {"method": "r²SCAN", "program": "dft", "energy_above_hull_meV_per_atom": 6, "magnetic_order": "none"}, "notes_on_the_results": {"notes": ["Every transition is moved up by 0.56 eV, which makes the least direct gap 2.81 eV, as in HSE06. The band gap in HSE06 is 2.69 eV, and without phonons nothing is absorbed between the two.", "The transition across r²SCAN's least direct gap, at the zone-boundary point k = (1, 0, 0), is forbidden or nearly so: its Kane energy 2|p|²/m is under 0.01 eV. The first transition at that point whose mean Kane energy is 1 eV or more lies 0.47 eV higher.", "Some polarisation reaches 1 per μm at 2.98 eV, and at 3.07 eV all of them do, a spread of 0.09 eV. The first polarisation lies nearly perpendicular to the ab plane and the last at 3° from a, 89° apart.", "Up to 10 eV, the mean ε₂, smoothed, has a peak of 7.9 at 5.9 eV.", "Sunlight (AM1.5G) offers 4.1 mA/cm² above the band gap of 2.69 eV, of which a film 500 nm thick on a mirror, with no reflection at its front, absorbs 1.8 by direct transitions. With only the radiative loss of a perfect absorber with that gap, a film's efficiency would be 4.0%."]}, "run_times": {"this_property": ["HSE06 single point with band energies (14 atoms, 36 k-points, bands at 6 k-points): 40 s on 16 vCPUs (AMD EPYC).", "r²SCAN single point with independent-particle optics, 2 runs (14 atoms, 60 k-points): 36 s (1 k-point for the optics, 97 empty bands) and 9.9 min (135 empty bands) on 4 vCPUs (AMD EPYC).", "Together these used 53 vCPU-minutes."]}}